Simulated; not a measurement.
{"material": "La₀.₅Bi₀.₅Al₀.₇₅Sc₀.₂₅O₃/KTa₀.₅Nb₀.₅O₃ on SrTiO₃(001)", "family": "junctions of perovskite oxides", "design": {"substrate": "SrTiO3", "face": "001", "first": "La0.5Bi0.5Al0.75Sc0.25O3", "second": "KTa0.5Nb0.5O3"}, "junction": "La₀.₅Bi₀.₅Al₀.₇₅Sc₀.₂₅O₃/KTa₀.₅Nb₀.₅O₃ on SrTiO₃(001)", "structure": "perovskite", "substrate": "SrTiO₃", "face": "(001)", "method": {"program": "dft", "version": "0.2.0 for most permittivities and relaxations of superlattices", "settings": "PAW at 520 eV. Each layer is relaxed in r²SCAN as a strained bulk crystal. Its band edges are those of a dielectric-dependent hybrid, which is PBE0 with its share of exact exchange set once to the inverse of the layer's electronic permittivity in r²SCAN. r²SCAN adds the shifts from a finer k-mesh and from spin–orbit coupling. The potentials at the atoms of an r²SCAN superlattice line up the two layers, whose middles are held while the interfaces relax, and the barriers are the mean of its two interfaces'."}, "check_against_measurements": {"summary": "The barrier for holes was compared with five measured junctions (Schafranek et al., 2011; Treske et al., 2015; Baniecki et al., 2017; Kim et al., 2019; Hoffmann et al., 2026), which are too few for a verdict. Two of the five are photoemission values that their authors think 0.3 and 0.4 eV too small, and two more junctions were left out since laboratories disagree. Its mean error was 0.58 eV in a value, more than the measured values' mean size of 0.34 eV, and 0.43 eV in a change between two junctions, which beats predicting no change (0.73 eV) only through one of the five. Two barriers calculated as 1.1 eV were measured as 0.16 and 0.30 eV, and one calculated as −0.54 eV as 0.15 eV. HSE06, which hadn't been chosen beforehand, did better on the same five, with 0.37 eV in a value and 0.16 eV in a change. The barrier for electrons did worse than predicting no change, with a mean error of 1.2 eV on six junctions, whose values were derived from valence offsets and gaps, or from tunnelling fits that their authors call underestimates (Kim et al., 2017 and 2019; Cho et al., 2021). Alloys and the gaps are unchecked.", "properties": {"barrier for holes": {"bar": "missed, with too few cases, an error in a change of 0.43 eV, against a bar of 0.35 and 0.73 for predicting no change, and an error in a value of 0.58 eV, against a bar of 0.17", "least_change_taken_as_resolved": "0.75 eV"}}, "failed": {"barrier for electrons": "an error in a change of 0.83 eV, against a bar of 0.13 and 0.27 for predicting no change"}}, "warnings": "An alloy is one small ordered cell, the interfaces are undoped, and the atoms don't vibrate. Whether a layer could be grown, or would relax its strain, separate or take another structure, is untested. Each bulk layer keeps a centre of inversion, so a ferroelectric is calculated unpolarised. The superlattice's free planes can polarise. In five junctions with a titanate, barring their moves in the plane changed the r²SCAN line-up by up to 0.05 eV. Relaxed in the DFT code's r²SCAN, eleven alloys' lattice constants lay from 0.1% below to 0.8% above the interpolated ones, so an alloy's strains can be out by that much. Two B cations in equal amounts are in rock-salt order, whose gap may be far from a random alloy's. The layers share an AO plane at one interface and a BO₂ plane at the other, and the barriers are the mean of the two. Those planes leave no charge even where the cations' valences differ, so any electron gas is left out.", "definitions": "The barrier for electrons is the second layer's conduction edge less the first's, and that for holes is the first's valence edge less the second's. Of the four methods, the last is the result, and the only one that the check against measurements speaks of. The substrate only sets the lattice in the plane. Strain is positive under tension, against a lattice that in an alloy is interpolated linearly between calculated ones.", "barriers_from_the_first_layer_into_the_second_eV": {"r²SCAN": {"electrons": -2.166, "holes": 0.492}, "HSE06": {"electrons": -2.092, "holes": 0.633}, "dielectric-dependent hybrid": {"electrons": -2.092, "holes": 0.57}, "that hybrid with spin–orbit coupling": {"electrons": -1.41, "holes": 0.556}}, "calculated_alignment": "staggered (type II)", "layers": [{"material": "La₀.₅Bi₀.₅Al₀.₇₅Sc₀.₂₅O₃", "is_an_ordered_model_of_an_alloy": true, "strains_along_the_cell_vectors_in_the_plane_percent": [1.43, 1.43], "principal_strains_in_the_plane_percent": [1.43, 1.43], "strain_along_the_growth_percent": -0.56, "mean_bonds_A": {"Al–O": 1.932, "Sc–O": 2.077}, "mean_B_O_B_angles_degrees": {"in the plane": 161.8, "across the plane": 160.5}, "electronic_permittivity_r2scan": 5.11, "share_of_exact_exchange": 0.196, "orbitals_of_the_edges_r2scan": {"valence": {"O 2p": 0.82, "Al 3p": 0.008, "La 5d": 0.006, "Bi 6s": 0.135, "Bi 6p": 0.017}, "conduction": {"O 2s": 0.102, "O 2p": 0.106, "Al 3p": 0.022, "Sc 3d": 0.126, "La 5s": 0.007, "La 6s": 0.026, "La 5d": 0.022, "La 4f": 0.019, "Bi 6p": 0.562}}, "gap_eV": {"r²SCAN": 3.975, "HSE06": 4.685, "dielectric-dependent hybrid": 4.983, "that hybrid with spin–orbit coupling": 4.232}, "structure_before_relaxing_A": {"symbols": ["O", "O", "O", "O", "O", "O", "O", "O", "O", "O", "O", "O", "Al", "Al", "Al", "Sc", "La", "Bi", "La", "Bi"], "cell": [[5.524, 0.0, 0.0], [0.0, 5.524, 0.0], [0.0, 0.0, 7.636562]], "positions": [[1.2429, 1.5191, -0.190909], [4.0049, 1.2429, 0.190909], [1.5191, 4.2811, -0.190909], [4.2811, 4.0049, 0.190909], [0.276207, 0.0, 1.909141], [2.485793, 2.762, 1.909141], [1.2429, 1.5191, 4.00919], [4.0049, 1.2429, 3.627372], [1.5191, 4.2811, 4.00919], [4.2811, 4.0049, 3.627372], [-0.276207, 0.0, 5.727422], [3.038207, 2.762, 5.727422], [0.0, 0.0, 0.0], [2.762, 2.762, 0.0], [0.0, 0.0, 3.818281], [2.762, 2.762, 3.818281], [2.762, 0.0, 1.909141], [0.0, 2.762, 1.909141], [2.762, 0.0, 5.727422], [0.0, 2.762, 5.727422]]}, "structure_after_relaxing_A": {"symbols": ["O", "O", "O", "O", "O", "O", "O", "O", "O", "O", "O", "O", "Al", "Al", "Al", "Sc", "La", "Bi", "La", "Bi"], "cell": [[5.524, 0.0, 0.0], [0.0, 5.524, 0.0], [0.046975, 0.029077, 7.658612]], "positions": [[1.457453, 1.370499, 7.490099], [4.145931, 1.35724, 0.226715], [1.425043, 4.195837, 7.431897], [4.113521, 4.182578, 0.168513], [0.293114, 0.145012, 1.901471], [2.431807, 2.794572, 1.813347], [1.060601, 1.602735, 3.981148], [3.960946, 1.058535, 3.62291], [1.610029, 4.494542, 4.035703], [4.510374, 3.950342, 3.677464], [5.277861, -0.115936, 5.757142], [3.139168, 2.758505, 5.845266], [0.0, -0.0, -0.0], [2.762, 2.762, 0.0], [0.023487, 0.014538, 3.829306], [2.785487, 2.776538, 3.829306], [2.793592, -0.082612, 1.840218], [0.103492, 2.440839, 1.904151], [2.777383, 0.111689, 5.818394], [-0.056517, 3.112238, 5.754461]]}}, {"material": "KTa₀.₅Nb₀.₅O₃", "is_an_ordered_model_of_an_alloy": true, "strains_along_the_cell_vectors_in_the_plane_percent": [-2.18, -2.18], "principal_strains_in_the_plane_percent": [-2.18, -2.18], "strain_along_the_growth_percent": 0.86, "mean_bonds_A": {"Ta–O": 1.972, "Nb–O": 1.974}, "mean_B_O_B_angles_degrees": {"in the plane": 179.9, "across the plane": 180.0}, "electronic_permittivity_r2scan": 5.23, "share_of_exact_exchange": 0.191, "orbitals_of_the_edges_r2scan": {"valence": {"O 2p": 0.999}, "conduction": {"Ta 5d": 0.428, "Nb 4d": 0.568}}, "gap_eV": {"r²SCAN": 2.3, "HSE06": 3.226, "dielectric-dependent hybrid": 3.461, "that hybrid with spin–orbit coupling": 3.378}, "structure_before_relaxing_A": {"symbols": ["O", "O", "O", "O", "O", "O", "O", "O", "O", "O", "O", "O", "Ta", "Nb", "Nb", "Ta", "K", "K", "K", "K"], "cell": [[5.524, 0.0, 0.0], [0.0, 5.524, 0.0], [0.0, 0.0, 8.092222]], "positions": [[1.2429, 1.5191, -0.202307], [4.0049, 1.2429, 0.202307], [1.5191, 4.2811, -0.202307], [4.2811, 4.0049, 0.202307], [0.276198, 0.0, 2.023055], [2.485802, 2.762, 2.023055], [1.2429, 1.5191, 4.248418], [4.0049, 1.2429, 3.843804], [1.5191, 4.2811, 4.248418], [4.2811, 4.0049, 3.843804], [-0.276198, 0.0, 6.069166], [3.038198, 2.762, 6.069166], [0.0, 0.0, 0.0], [2.762, 2.762, 0.0], [0.0, 0.0, 4.046111], [2.762, 2.762, 4.046111], [2.762, 0.0, 2.023055], [0.0, 2.762, 2.023055], [2.762, 0.0, 6.069166], [0.0, 2.762, 6.069166]]}, "structure_after_relaxing_A": {"symbols": ["O", "O", "O", "O", "O", "O", "O", "O", "O", "O", "O", "O", "Ta", "Nb", "Nb", "Ta", "K", "K", "K", "K"], "cell": [[5.524, 0.0, 0.0], [0.0, 5.524, 0.0], [0.000159, 0.0, 8.055068]], "positions": [[1.381514, 1.382633, 8.055112], [4.141329, 1.381298, -6.7e-05], [1.382831, 4.142702, 8.055135], [4.142646, 4.141367, -4.4e-05], [-2.8e-05, -3.6e-05, 2.007896], [2.762108, 2.761964, 2.019638], [1.379409, 1.380702, 4.027467], [4.143434, 1.379367, 4.027578], [1.380726, 4.144633, 4.02749], [4.144751, 4.143298, 4.027601], [5.524188, 3.6e-05, 6.047172], [2.762051, 2.762036, 6.03543], [0.0, -0.0, 0.0], [2.762, 2.762, 0.0], [8e-05, -0.0, 4.027534], [2.76208, 2.762, 4.027534], [2.762051, -1.1e-05, 2.01378], [2.8e-05, 2.761989, 2.013754], [2.762108, 1.1e-05, 6.041288], [0.000131, 2.762011, 6.041314]]}}], "superlattice": {"thicknesses_A": {"KTa₀.₅Nb₀.₅O₃": 22.2, "La₀.₅Bi₀.₅Al₀.₇₅Sc₀.₂₅O₃": 24.9}, "atoms_held": [1, 3, 6, 8, 11, 14, 17, 20, 23, 26, 29, 31, 34, 36, 39, 42, 45, 48, 51, 53, 56, 59, 63, 66, 70, 73, 76, 79, 82, 85, 89, 92, 95, 98, 102, 105, 108, 111, 115, 118], "structure_before_relaxing_A": {"symbols": ["O", "O", "O", "O", "O", "O", "O", "O", "O", "O", "O", "O", "O", "O", "O", "O", "O", "O", "O", "O", "O", "O", "O", "O", "O", "O", "O", "O", "O", "O", "O", "O", "O", "Ta", "Ta", "Ta", "Nb", "Nb", "Nb", "Nb", "Nb", "Ta", "Ta", "Ta", "K", "K", "K", "K", "K", "K", "K", "K", "K", "K", "K", "O", "O", "O", "O", "O", "O", "O", "O", "O", "O", "O", "O", "O", "O", "O", "O", "O", "O", "O", "O", "O", "O", "O", "O", "O", "O", "O", "O", "O", "O", "O", "O", "O", "O", "O", "O", "O", "O", "O", "Al", "Al", "Al", "Al", "Al", "Al", "Al", "Al", "Al", "Al", "Sc", "Sc", "Sc", "La", "La", "La", "Bi", "Bi", "Bi", "La", "La", "La", "La", "Bi", "Bi", "Bi"], "cell": [[5.524, 0.0, 0.0], [0.0, 5.524, 0.0], [0.153106, 0.0945, 47.041926]], "positions": [[1.381355, 1.382633, 4.4e-05], [1.381514, 1.382633, 8.055112], [1.381673, 1.382633, 16.11018], [4.141488, 1.381298, 8.055001], [4.141647, 1.381298, 16.110069], [1.382672, 4.142702, 6.7e-05], [1.382831, 4.142702, 8.055135], [1.38299, 4.142702, 16.110203], [4.142805, 4.141367, 8.055024], [4.142964, 4.141367, 16.110092], [5.523972, 5.523964, 2.007896], [5.524131, 5.523964, 10.062964], [5.52429, 5.523964, 18.118032], [2.762108, 2.761964, 2.019638], [2.762267, 2.761964, 10.074706], [2.762426, 2.761964, 18.129774], [1.379409, 1.380702, 4.027467], [1.379568, 1.380702, 12.082535], [1.379727, 1.380702, 20.137603], [4.143434, 1.379367, 4.027578], [4.143593, 1.379367, 12.082646], [4.143752, 1.379367, 20.137714], [1.380726, 4.144633, 4.02749], [1.380885, 4.144633, 12.082558], [1.381044, 4.144633, 20.137626], [4.144751, 4.143298, 4.027601], [4.14491, 4.143298, 12.082669], [4.145069, 4.143298, 20.137737], [5.524188, 5.524036, 6.047172], [5.524347, 5.524036, 14.10224], [2.762051, 2.762036, 6.03543], [2.76221, 2.762036, 14.090498], [2.762369, 2.762036, 22.145566], [-0.0, 0.0, 0.0], [5.524159, 5.524, 8.055068], [5.524318, 5.524, 16.110136], [2.762159, 2.762, 8.055068], [2.762318, 2.762, 16.110136], [5.52408, 5.524, 4.027534], [5.524239, 5.524, 12.082602], [5.524398, 5.524, 20.13767], [2.76208, 2.762, 4.027534], [2.762239, 2.762, 12.082602], [2.762398, 2.762, 20.13767], [2.762051, 5.523989, 2.01378], [2.76221, 5.523989, 10.068848], [2.762369, 5.523989, 18.123916], [5.524028, 2.761989, 2.013754], [5.524187, 2.761989, 10.068822], [5.524346, 2.761989, 18.12389], [2.762108, 5.524011, 6.041288], [2.762267, 5.524011, 14.096356], [5.524131, 2.762011, 6.041314], [5.52429, 2.762011, 14.096382], [5.524449, 2.762011, 22.15145], [1.422659, 1.348691, 23.897577], [1.469634, 1.377768, 31.556189], [1.516609, 1.406845, 39.214801], [4.158112, 1.364509, 24.292805], [4.205087, 1.393586, 31.951417], [4.252062, 1.422663, 39.610029], [4.145931, 1.35724, 0.226715], [1.390249, 4.174029, 23.839375], [1.437224, 4.203106, 31.497987], [1.484199, 4.232183, 39.156599], [4.125702, 4.189847, 24.234603], [4.172677, 4.218924, 31.893215], [4.219652, 4.248001, 39.551827], [4.113521, 4.182578, 0.168513], [0.305295, 0.152281, 25.967561], [0.35227, 0.181358, 33.626173], [0.399245, 0.210435, 41.284785], [2.443988, 2.801841, 25.879437], [2.490963, 2.830918, 33.538049], [2.537938, 2.859995, 41.196661], [1.072782, 1.610004, 28.047238], [1.119757, 1.639081, 35.70585], [1.166732, 1.668158, 43.364462], [3.973127, 1.065804, 27.689], [4.020102, 1.094881, 35.347612], [4.067077, 1.123958, 43.006224], [1.62221, 4.501811, 28.101793], [1.669185, 4.530888, 35.760405], [1.71616, 4.559965, 43.419017], [4.522555, 3.957611, 27.743554], [4.56953, 3.986688, 35.402166], [4.616505, 4.015765, 43.060778], [5.243067, 5.386256, 22.16462], [5.290042, 5.415333, 29.823232], [5.337017, 5.44441, 37.481844], [5.383992, 5.473487, 45.140456], [3.151349, 2.765774, 29.911356], [3.198324, 2.794851, 37.569968], [3.245299, 2.823928, 45.22858], [5.536181, 5.531269, 24.06609], [5.583156, 5.560346, 31.724702], [5.630131, 5.589423, 39.383314], [2.774181, 2.769269, 24.06609], [2.821156, 2.798346, 31.724702], [2.868131, 2.827423, 39.383314], [2.762, 2.762, -0.0], [5.559668, 5.545807, 27.895396], [5.606643, 5.574884, 35.554008], [5.653618, 5.603961, 43.21262], [2.797668, 2.783807, 27.895396], [2.844643, 2.812884, 35.554008], [2.891618, 2.841961, 43.21262], [2.805773, 5.448657, 25.906308], [2.852748, 5.477734, 33.56492], [2.899723, 5.506811, 41.223532], [0.115673, 2.448108, 25.970241], [0.162648, 2.477185, 33.628853], [0.209623, 2.506262, 41.287465], [2.742589, 0.089881, 22.225872], [2.789564, 0.118958, 29.884484], [2.836539, 0.148035, 37.543096], [2.883514, 0.177112, 45.201708], [5.479664, 3.119507, 29.820551], [5.526639, 3.148584, 37.479163], [5.573614, 3.177661, 45.137775]]}, "structure_after_relaxing_A": {"symbols": ["O", "O", "O", "O", "O", "O", "O", "O", "O", "O", "O", "O", "O", "O", "O", "O", "O", "O", "O", "O", "O", "O", "O", "O", "O", "O", "O", "O", "O", "O", "O", "O", "O", "Ta", "Ta", "Ta", "Nb", "Nb", "Nb", "Nb", "Nb", "Ta", "Ta", "Ta", "K", "K", "K", "K", "K", "K", "K", "K", "K", "K", "K", "O", "O", "O", "O", "O", "O", "O", "O", "O", "O", "O", "O", "O", "O", "O", "O", "O", "O", "O", "O", "O", "O", "O", "O", "O", "O", "O", "O", "O", "O", "O", "O", "O", "O", "O", "O", "O", "O", "O", "Al", "Al", "Al", "Al", "Al", "Al", "Al", "Al", "Al", "Al", "Sc", "Sc", "Sc", "La", "La", "La", "Bi", "Bi", "Bi", "La", "La", "La", "La", "Bi", "Bi", "Bi"], "cell": [[5.524, 0.0, 0.0], [0.0, 5.524, 0.0], [0.153106, 0.0945, 47.041926]], "positions": [[1.447086, 1.371213, -0.137731], [1.381514, 1.382633, 8.055112], [1.36881, 1.397935, 16.11173], [4.141488, 1.381298, 8.055001], [4.130174, 1.376617, 16.11298], [1.433129, 4.145797, -0.134963], [1.382831, 4.142702, 8.055135], [1.392197, 4.156611, 16.103684], [4.142805, 4.141367, 8.055024], [4.149902, 4.135045, 16.116814], [5.592548, 5.528084, 2.035411], [5.524131, 5.523964, 10.062964], [5.531512, 5.524254, 18.120663], [2.725903, 2.763845, 2.017559], [2.762267, 2.761964, 10.074706], [2.745681, 2.768173, 18.136299], [1.383472, 1.37748, 4.054378], [1.379568, 1.380702, 12.082535], [1.575358, 1.192997, 20.228966], [4.156106, 1.378675, 4.01828], [4.143593, 1.379367, 12.082646], [4.288096, 1.53562, 20.105299], [1.380063, 4.147933, 4.054737], [1.380885, 4.144633, 12.082558], [1.23799, 4.012093, 20.164286], [4.153878, 4.153091, 4.016708], [4.14491, 4.143298, 12.082669], [3.945203, 4.341018, 20.193835], [5.519189, 5.525304, 6.058034], [5.524347, 5.524036, 14.10224], [2.772707, 2.762802, 6.054646], [2.76221, 2.762036, 14.090498], [2.805241, 2.747325, 22.103557], [0.009734, 0.048549, 0.146917], [5.524159, 5.524, 8.055068], [5.522524, 5.526207, 16.107149], [2.762159, 2.762, 8.055068], [2.758959, 2.764539, 16.097008], [5.537342, 5.528005, 4.109428], [5.524239, 5.524, 12.082602], [5.511458, 5.540555, 20.158608], [2.768353, 2.765077, 3.94543], [2.762239, 2.762, 12.082602], [2.755117, 2.775429, 20.142116], [2.783135, 5.525498, 2.022661], [2.76221, 5.523989, 10.068848], [2.758034, 5.533122, 18.095135], [5.531165, 2.783211, 2.000052], [5.524187, 2.761989, 10.068822], [5.520166, 2.773403, 18.092277], [2.767181, 5.525424, 6.046517], [2.762267, 5.524011, 14.096356], [5.527028, 2.764265, 6.045846], [5.52429, 2.762011, 14.096382], [5.5194, 2.770887, 22.250708], [1.382029, 1.388256, 24.038667], [1.469634, 1.377768, 31.556189], [1.505979, 1.413859, 39.227016], [4.055996, 1.315123, 24.113535], [4.205087, 1.393586, 31.951417], [4.250892, 1.425757, 39.590442], [4.145775, 1.388758, 0.040558], [1.463852, 4.266762, 23.940479], [1.437224, 4.203106, 31.497987], [1.481958, 4.234096, 39.169335], [4.095073, 4.210166, 24.106256], [4.172677, 4.218924, 31.893215], [4.216401, 4.250208, 39.548822], [4.145728, 4.135765, 0.017534], [0.159579, 0.145236, 25.948957], [0.35227, 0.181358, 33.626173], [0.365938, 0.213533, 41.272933], [2.517715, 2.813022, 25.865016], [2.490963, 2.830918, 33.538049], [2.554119, 2.842972, 41.18569], [1.055064, 1.611609, 27.943762], [1.119757, 1.639081, 35.70585], [1.139067, 1.69072, 43.326175], [3.920124, 1.036412, 27.763709], [4.020102, 1.094881, 35.347612], [4.047529, 1.103078, 43.051411], [1.604077, 4.501987, 28.068515], [1.669185, 4.530888, 35.760405], [1.764551, 4.598455, 43.33666], [4.50866, 3.960679, 27.781447], [4.56953, 3.986688, 35.402166], [4.63566, 3.992327, 43.084705], [5.454191, 5.544474, 22.100193], [5.311238, 5.422493, 29.826367], [5.337017, 5.44441, 37.481844], [5.484755, 5.467737, 45.084221], [3.138949, 2.774983, 29.912554], [3.198324, 2.794851, 37.569968], [3.188418, 2.847755, 45.219013], [5.530115, 5.46549, 24.050156], [5.583156, 5.560346, 31.724702], [5.621943, 5.58742, 39.375125], [2.786179, 2.78969, 24.020093], [2.821156, 2.798346, 31.724702], [2.879585, 2.829234, 39.377174], [2.773195, 2.78246, 0.104155], [5.528075, 5.551257, 27.887055], [5.606643, 5.574884, 35.554008], [5.671225, 5.600494, 43.179876], [2.818685, 2.781108, 27.893666], [2.844643, 2.812884, 35.554008], [2.863356, 2.838513, 43.204857], [2.816177, 5.443793, 25.926167], [2.852748, 5.477734, 33.56492], [2.900648, 5.513411, 41.225123], [0.240132, 2.417148, 25.876828], [0.162648, 2.477185, 33.628853], [0.231581, 2.513715, 41.237398], [2.769129, 0.031687, 22.379893], [2.787202, 0.109593, 29.881972], [2.836539, 0.148035, 37.543096], [2.89973, 0.149316, 45.201167], [5.47137, 3.136945, 29.783545], [5.526639, 3.148584, 37.479163], [5.466202, 3.12104, 45.09439]]}}, "run_times": ["r²SCAN relaxation of a strained layer in the DFT code, 4 runs (20 atoms): 36 to 235 s each on 16 vCPUs (AMD EPYC, Intel Xeon).", "r²SCAN bands and permittivity of a strained layer in the DFT code (20 atoms): 211 s on 16 vCPUs (Intel Xeon).", "r²SCAN, HSE06, dielectric-dependent hybrid and spin–orbit levels of a strained layer in the DFT code, 2 runs (20 atoms): 186 to 265 s each on 16 vCPUs (AMD EPYC).", "r²SCAN bands and permittivity of a strained layer in the DFT code (20 atoms): 442 s on 16 vCPUs (AMD EPYC).", "r²SCAN relaxation of the superlattice (120 atoms): 357 s on 16 vCPUs (AMD EPYC)."]}